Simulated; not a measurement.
{"formula": "Hf3Ni3Sb4", "space_group": "I-43d", "property": "refractive index and optical absorption", "method": {"name": "r²SCAN by independent particles, moved to HSE06's gap, without excitons, local fields, phonons or spin–orbit coupling", "program": "dft", "known_error": "In our tests on 54 crystals with direct gaps over 1.2 eV, it missed the refractive index measured below the gap by 3% on average, while Abbe numbers were about a quarter too high, and absorption near the edge was often only half the measured."}, "notes": ["If p, d or f levels of Sb form a band edge, spin–orbit coupling mixes them, which can brighten a weak or forbidden transition, though not one that parity forbids.", "The onsets share the error of HSE06's gap. In our tests on eight compounds of Cr, Fe, Co or Ni without moments, HSE06's gap was always wider than the measured one, by 0.5 to 2.3 eV, about as much as it lay above plain r²SCAN's.", "Coordinates of k are in the reciprocal axes of the conventional cell."], "caution": "Some of these results are doubtful; see the notes after them.", "structure": {"cell": {"a": 9.045}, "sites": [["Hf", "12a", 0.375, 0, 0.25], ["Ni", "12b", 0.875, 0, 0.25], ["Sb", "16c", 0.0818, 0.0818, 0.0818]], "relaxed_in": "r²SCAN", "starting_structure": "a calculated one from the Materials Project"}, "values": {"refractive_index_at_long_wavelengths": 5.13, "electronic_permittivity": 26.4, "refractive_index_at_589_nm": 5.4, "abbe_number": null, "onset_of_direct_absorption_at_1_per_μm_eV": 1.03, "onset_above_band_gap_eV": 0.25, "onset_of_direct_absorption_at_10_per_μm_eV": 1.26, "direct_absorption_at_589_nm_per_μm": 51, "efficiency_of_an_ideal_solar_cell_0.5_μm_thick_by_direct_absorption_percent": 21.1}, "ground_state": {"method": "r²SCAN", "program": "dft", "energy_above_hull_meV_per_atom": 47, "magnetic_order": "none"}, "notes_on_the_results": {"notes": ["Every transition is moved up by 0.15 eV, which makes the least direct gap 0.99 eV, as in HSE06. The band gap in HSE06 is 0.77 eV, and without phonons nothing is absorbed between the two.", "The transition across r²SCAN's least direct gap, at a point near k = (0.18, 0.01, 0), is weak: its Kane energy 2|p|²/m is 0.11 eV, as a mean over polarisations. That is summed over the 2 transitions within about 0.03 eV of the lowest. The first transition at that point whose mean Kane energy is 1 eV or more lies 0.60 eV higher.", "Up to 8 eV, the mean ε₂, smoothed by 0.1 eV, has a peak of 35 at 2.2 eV.", "Light of 589 nm lies above the direct gap, so the index there is the real part of a complex one, which we haven't tested and which can change fast with the wavelength. The index doesn't rise from 656 nm to 486, where it is 5.63 and 4.33, so it has no Abbe number.", "Sunlight (AM1.5G) offers 56.2 mA/cm² above the band gap of 0.77 eV, of which a film 500 nm thick on a mirror, with no reflection at its front, absorbs 47.0 by direct transitions. With only the radiative loss of a perfect absorber with that gap, a film's efficiency would be 21.1%.", "Spin–orbit coupling, which is left out, narrows the least direct gap by 0.06 eV, and may move the onsets by as much.", "The remaining notes are on the crystal's structure and ground state.", "Without spin–orbit coupling, a narrow gap in r²SCAN of a compound of Sb, Te, Hg or Tl can be too wide as well as too narrow."]}, "run_times": {"this_property": ["HSE06 single point with band energies (20 atoms, 4×4×4 k-mesh, bands at 2 k-points): 2.1 min on 32 vCPUs (Intel Xeon).", "r²SCAN single point with independent-particle optics (20 atoms, 5×5×5 k-mesh, 325 bands, k·p interpolation between the k-points): 3.7 min on 4 vCPUs (Intel Xeon).", "r²SCAN single point with independent-particle optics (20 atoms, 5×5×5 k-mesh, 1 k-point for the optics, 88 empty bands): 1.7 min on 4 vCPUs (Intel Xeon).", "Together these used 90 vCPU-minutes."]}}